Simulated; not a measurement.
{"formula": "Zn2TeSe", "space_group": "I-42d", "property": "doping limits", "method": {"name": "r²SCAN+rVV10 supercells of the charged native defects, at one k-point, corrected for their size, and set against HSE06's band edges", "program": "VASP 6.6.1, with our DFT code for the band edges and the permittivity, and pydefect 0.10.1 for the correction", "known_error": "Where two crystals' limits differed by 0.75 eV or more, the one with the lower value had reached the higher measured carrier density in 26 of 26 p-type pairs, mostly against three oxides, and 36 of 47 n-type ones, and in wide gaps the limits can be too hopeful by 0.7 eV or more."}, "notes": ["The limits are from vacancies of Zn, Te and Se; interstitial Zn, Te and Se; the antisites Se on Zn, Te on Zn, Zn on Se and Zn on Te. Net charges are in brackets, with any spin. With its electrons paired, each is taken at its usual charges, or, if it has none, at growing charges of both signs, up to one that is too great for it, and beyond 4 only as far as its ions' full charges lead. Unpaired electrons are tried where one of those states has a level for them. A listed state needn't be the defect's stable one anywhere in the gap, and at a high charge may include carriers that the host traps beside it. The supercell has 48 atoms, and its images lie 11.0 Å apart. There, at one mean-value k-point, away from Γ, VASP relaxed 52 defect structures with PBEsol, and then, with r²SCAN+rVV10, each defect's best at each charge that it held. A relaxation stops, often at its first step in the second functional, once it is predicted to gain under 4 meV more in the first or 8 meV in the second, and that gain is counted. One that runs out of steps may have up to 50 meV left. The size correction (after Kumagai and Oba) uses a static permittivity of 10.0.", "A limit is the Fermi level at which the first of these native defects costs nothing, and says nothing of whether a dopant dissolves or is shallow.", "The remaining notes are on the crystal's structure and ground state.", "The gap in r²SCAN+rVV10 is typically 20 to 30% too narrow, by our tests.", "With spin–orbit coupling a gap in r²SCAN+rVV10 is usually too narrow, so it needn't be nearer the real one than the gap without."], "caution": "Some of these results are doubtful; see the notes after them.", "values": {"host_band_gap_eV": 2.28, "p_type_limit_above_valence_band_eV": -0.48, "n_type_limit_below_conduction_band_eV": 0.21, "growth_for_these_limits": "the best for each doping"}, "structure": {"cell": {"a": 5.861, "c": 11.712}, "sites": [["Zn", "8d", 0.274, 0.25, 0.125], ["Te", "4a", 0, 0, 0], ["Se", "4b", 0, 0, 0.5]], "relaxed_in": "r²SCAN+rVV10", "starting_structure": "a calculated one from the Alexandria database"}, "ground_state": {"method": "r²SCAN+rVV10", "program": "our DFT code", "energy_above_hull_meV_per_atom": 14, "magnetic_order": "none"}, "notes_on_the_results": {"notes": ["Aligned by the mean electrostatic potential, HSE06's valence-band top lies 0.28 eV below r²SCAN+rVV10's, and its conduction-band bottom 0.24 eV above r²SCAN+rVV10's, whose gap is 1.77 eV with the supercell's settings. These values leave out spin–orbit coupling, which narrows the ground state's gap by 0.19 eV. The chemical potentials are bounded by the crystal's competing phases, calculated in our DFT code with r²SCAN+rVV10 at 0 K. Any lower form of its own formula is ignored. These energies put the crystal 14 meV per atom above its competing phases of other formulas, which is within the functional's error, so it is taken as level with them, which narrows the chemical potentials' range or fixes them.", "p-type limit: −0.48 eV, counted from the valence-band top into the gap, and so inside the band. Only with the Fermi level there would interstitial Zn (2+) cost nothing. This is with chemical potentials, counted from the elements at 0 K, of −1.07 eV for Zn, 0.00 eV for Te and −0.59 eV for Se, in equilibrium with elemental Te, solid ZnSe from the Materials Project and solid ZnTe from the Materials Project.", "In that growth, with the Fermi level at the valence-band top, the formation energies, in the order in which the donors would pin it, are 0.96 eV for interstitial Zn (2+), 1.20 eV for Te on Zn (2+), 1.41 eV for the Te vacancy (2+), 1.44 eV for the Se vacancy (2+), 3.70 eV for Zn on Se (4+), 1.98 eV for Se on Zn (2+), 3.48 eV for Zn on Se (3+, spin 1/2), 1.41 eV for Te on Zn (+, spin 1/2), 2.87 eV for Zn on Se (2+), 3.01 eV for Zn on Te (2+), 2.01 eV for Se on Zn (+, spin 1/2), 2.48 eV for interstitial Zn (+, spin 1/2), 2.89 eV for the Te vacancy (+, spin 1/2), 3.64 eV for Zn on Se (+, spin 1/2) and 3.90 eV for Zn on Te (+, spin 1/2). Where a defect costs more at a greater charge, by these energies it never takes that charge with the Fermi level in the gap. Interstitial Zn (2+) has 2 Se at 2.52 Å, 2 Te at 2.63 Å and 5 Zn at 2.89 to 3.05 Å.", "n-type limit: 0.21 eV, counted from the conduction-band bottom into the gap. With the Fermi level there, the Zn vacancy (2−) costs nothing. By HSE06's edges that is too near the edge to tell whether n-type doping is hindered. This is with chemical potentials, counted from the elements at 0 K, of 0.00 eV for Zn, −1.07 eV for Te and −1.66 eV for Se, in equilibrium with elemental Zn, solid ZnSe from the Materials Project and solid ZnTe from the Materials Project.", "In that growth, with the Fermi level at the conduction-band bottom, the formation energies, in the order in which the acceptors would pin it, are −0.42 eV for the Zn vacancy (2−), 1.00 eV for the Se vacancy (2−), 1.15 eV for the Te vacancy (2−), 3.43 eV for Zn on Te (4−), 2.61 eV for Zn on Te (3−, spin 1/2), 1.80 eV for Zn on Te (2−), 2.81 eV for Zn on Se (3−, spin 1/2), 3.76 eV for Zn on Se (4−), 1.90 eV for Zn on Se (2−), 1.34 eV for the Zn vacancy (−, spin 1/2), 1.63 eV for the Se vacancy (−, spin 1/2), 1.79 eV for Zn on Se (−, spin 1/2), 3.70 eV for interstitial Se (2−), 2.01 eV for Zn on Te (−, spin 1/2), 2.05 eV for the Te vacancy (−, spin 1/2), 5.40 eV for interstitial Te (2−), 3.83 eV for interstitial Se (−, spin 1/2) and 4.70 eV for interstitial Te (−, spin 1/2). Where a defect costs more at a greater charge, by these energies it never takes that charge with the Fermi level in the gap. For a lower form of interstitial Te (2−) there is only a rough estimate from PBEsol, by which it would pin the Fermi level later. Around the Zn vacancy (2−), its 2 nearest Se (at first 2.46 Å away) move about 0.1 Å inwards, and its 2 nearest Te (at first 2.62 Å away) move about 0.2 Å inwards.", "Se on Zn (4+), Se on Zn (3+), Te on Zn (4+), Te on Zn (3+), Zn on Te (4+) and Zn on Te (3+) are left out, since each doesn't hold that charge here, and takes electrons from the valence band or from distant atoms. Whether a defect holds a charge was tested only in PBEsol or r²SCAN, so a state that is left out might be held with the Fermi level between r²SCAN's band edge and HSE06's. The p-type limit lies beyond r²SCAN's own band edge, so such a state could pin the Fermi level sooner. A hole or an electron in a wide orbital that is made of a band's own states is taken to move with that band's edge from r²SCAN to HSE06. The formation energies above include that change, which is 0.28 eV for the Zn vacancy (−, spin 1/2).", "The remaining notes are on the crystal's structure and ground state.", "An estimate puts this formula's other structure higher. It rests on a stored DFT result in our DFT code's r²SCAN, shifted by a fit to the scale of our DFT code's r²SCAN+rVV10. Only the shift depends on a structure that a learned potential relaxed."]}, "run_times": {"this_property": ["Our DFT code, r²SCAN single point, 2 runs (8 atoms): 8 s (75 k-points) and 12 s (200 k-points) on 4 vCPUs (AMD EPYC).", "Our DFT code, r²SCAN single point with band energies, 3 runs (8 atoms): from 9 s (75 k-points, bands at 13 k-points) to 35 s (75 k-points, bands at 49 k-points) on 4 vCPUs, summing to 61 s.", "Our DFT code, HSE06 single point with band energies (8 atoms, 75 k-points, bands at 1 k-point): 37 s on 16 vCPUs (AMD EPYC).", "Our DFT code, r²SCAN DFPT Γ-point phonons, permittivity and Born charges with their ground state (8 atoms, 75 k-points, 7×7×7 k-mesh for the density and further k-points of its own for the field's response): 44 s on 16 vCPUs (AMD EPYC).", "pydefect, finite-size charge corrections, 85 runs: 2 to 3 s each on 4 vCPUs, summing to 3.0 min.", "Its runs, timed or not, include those on the perfect crystal, and any on an element, but not those behind its hull of competing phases."]}}